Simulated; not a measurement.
{"formula": "LaNiIrAs2", "space_group": "P4/nmm", "property": "relaxed structure and formation energy", "method": {"name": "r²SCAN", "program": "dft", "known_error": "On compounds other than oxides and halides in our tests, it missed measured formation enthalpies by 0.06 eV per atom and volumes by 1.6% on average. Its competing phases and elements may have used any of our builds. Put on one zero, their energies agreed within 0.13 meV per atom in nine of ten, but about one magnetic run in fifty ended in another state."}, "notes": ["A learned potential took the relaxation's first steps, and DFT finished it. No distortion of lower symmetry was looked for, except any that an order of spins or orbitals brings, so the crystal may be unstable against one.", "The values with spin–orbit coupling rest on a further run, with no atom moved. All the others leave it out.", "The hull is built from a list of measured and predicted phases of these elements, in the same method. Most of those were relaxed by a learned potential and then loosely by DFT, which in a few left the potential's cell as it was.", "In our tests the cohesive energies of 22 transition metals missed by 0.4 eV per atom on average, and a compound carries its elements' errors in proportion.", "The states at the Fermi level are averaged over about 0.1 eV.", "A label such as As1 counts that element's sites, in the structure's order.", "The formation energy is relative to double hcp La, ferromagnetic fcc Ni, fcc Ir and black As (not its usual form)."], "values": {"formation_energy_eV_per_atom": -0.907, "energy_above_hull_meV_per_atom": 8, "cohesive_energy_eV_per_atom": 5.2, "band_gap_eV": 0.0, "states_at_fermi_level_per_eV_per_atom": 0.47, "unenhanced_sommerfeld_coefficient_mJ_per_K2_per_mol_of_atoms": 1.11, "density_g_per_cm3": 9.88, "volume_Å3_per_atom": 18.14, "magnetic_order": "none", "formation_energy_with_spin_orbit_eV_per_atom": -0.902, "band_gap_with_spin_orbit_eV": 0.0, "states_at_fermi_level_with_spin_orbit_per_eV_per_atom": 0.5, "dimensions_of_bonding": 3, "is_polar": false, "nearest_neighbours_Å": {"Ir–As": 2.45, "Ni–As": 2.46, "La–Ni": 3.2}, "neighbours": {"La": "4 Ni at 3.20 Å, 8 As (4 at 3.28 and 4 at 3.29 Å) and 4 Ir at 3.34 Å [1 more As at 3.52 Å]", "Ni": "4 As at 2.46 Å, 4 Ni at 3.07 Å and 4 La at 3.20 Å [NiAs₄ tetrahedron, angles 103 to 123°]", "Ir": "5 As (4 at 2.45 and 1 at 2.51 Å) and 4 La at 3.34 Å [distorted IrAs₅ square pyramid]", "As1": "4 Ir at 2.45 Å and 4 La at 3.28 Å", "As2": "4 Ni at 2.46 Å, 1 Ir at 2.51 Å and 4 La at 3.29 Å"}, "shortest_distances_of_other_pairs_Å": {"Ir–Ir": 3.83}, "lowest_mixture_of_other_formulas": [{"formula": "LaNi5As3", "space_group": "Cmcm", "share_of_atoms": 0.36, "formation_energy_eV_per_atom": -0.63, "structure_is_by_analogy": true}, {"formula": "LaAs", "space_group": "Fm-3m", "share_of_atoms": 0.32, "formation_energy_eV_per_atom": -1.838, "structure_is_from": "the Materials Project"}, {"formula": "IrAs2", "space_group": "P2_1/c", "share_of_atoms": 0.18, "formation_energy_eV_per_atom": -0.555, "structure_is_from": "the Materials Project"}, {"formula": "Ir", "share_of_atoms": 0.14}], "energy_above_that_mixture_meV_per_atom": 8}, "structure": {"origin_choice": 2, "cell": {"a": 4.338, "c": 9.642}, "sites": [["La", "2c", 0.25, 0.25, 0.2442], ["Ni", "2a", 0.75, 0.25, 0], ["Ir", "2c", 0.25, 0.25, 0.6188], ["As", "2b", 0.75, 0.25, 0.5], ["As", "2c", 0.25, 0.25, 0.8788]], "relaxed_in": "r²SCAN", "before_relaxation": {"source": "a calculated one, made by putting other elements into a structure from the Materials Project or the Crystallography Open Database and relaxing it with the learned potential PET-OMat", "space_group": "P4/nmm", "origin_choice": 2, "cell": {"a": 4.367, "c": 9.662}, "sites": [["La", "2c", 0.25, 0.25, 0.2453], ["Ni", "2a", 0.75, 0.25, 0], ["Ir", "2c", 0.25, 0.25, 0.6203], ["As", "2b", 0.75, 0.25, 0.5], ["As", "2c", 0.25, 0.25, 0.8796]]}}, "notes_on_the_results": {"notes": ["Through its 8 As, La shares faces with 4 La and 5 Ir, edges with 4 La and 4 Ni, and corners with 4 La, 8 Ni and 4 Ir. Through its 4 As, Ni shares edges with 4 La and 4 Ni, and corners with 8 La, 4 Ni (Ni–As–Ni 123°) and 4 Ir. Through its 5 As, Ir shares faces with 5 La, edges with 4 Ir, and corners with 4 La, 4 Ni and 4 Ir (Ir–As–Ir 124°).", "The LaNi₅As₃ in the mixture lies 20 meV per atom below a measured form, which is in space group Pnma (COD 7222508).", "Another structure of this formula, one built by analogy with a form of LaNiRhAs₂, in space group P4/nmm too, lies 3 meV per atom above the crystal, which counts as a tie, and its volume is about 3% smaller.", "No lower state came from starting with parallel or opposed spins."]}, "run_times": {"relaxation_and_ground_state": ["r²SCAN single point, 9 runs (10 atoms): from 7 s (192 k-points, light settings) to 20 s (192 k-points, spin-polarised, light settings) on 4 vCPUs (AMD EPYC), summing to 2.0 min.", "r²SCAN single point, 3 runs (20 atoms, spin-polarised, light settings): from 14 s (98 k-points) to 33 s (96 k-points) on 16 vCPUs (AMD EPYC), summing to 68 s.", "r²SCAN relaxation (10 atoms, 216 k-points, 5 steps): 16 s on 4 vCPUs (AMD EPYC).", "r²SCAN single point with band energies (10 atoms, 256 k-points, bands at 126 k-points): 13 s on 16 vCPUs (AMD EPYC).", "r²SCAN single point with density of states (10 atoms, 147 k-points, 1,176-point k-mesh for the density of states): 17 s on 4 vCPUs (AMD EPYC).", "r²SCAN+SOC single point with density of states (10 atoms, 147 k-points, 1,176-point k-mesh for the density of states): 35 s on 16 vCPUs (AMD EPYC).", "Together these used 41 vCPU-minutes."]}}